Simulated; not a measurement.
{"formula": "C19H13ClN2", "space_group": "P-1", "property": "orbital make-up of the electronic states", "method": {"name": "r²SCAN+rVV10, with Löwdin's projections of the states", "program": "our DFT code", "known_error": "In our tests on 61 crystals, our DFT code and VASP agreed within 0.05 eV on a centre and 1 point on a share nine times in ten, but another choice of orbitals often changes a share by 10 to 60% of itself, and typically moves a centre by 0.1 eV, or by 0.3 for an early metal's d and 0.7 for a metal's p."}, "notes": ["Our DFT code projects the states on free atoms' orbitals, made orthogonal by Löwdin's method, and our own script averages over energy, so counts and shares are approximate.", "A shell's centre is the mean energy of the middle 80% of its filled states, over all its element's atoms, and its marks are the means around their 10% and 90% points. Its count includes its share of the bonds, so a formally empty shell has one too.", "Energies are from the valence-band top, and states are counted down to −12 eV. A shell may have gaps between its marks, so its centre is a mean and needn't be a level. Weight in a distant band can pull a mark far out, and the centre too.", "The shares of the highest filled and the lowest empty state are means over any states that are degenerate with them. Those within 0.3 eV can differ, since a flatter band nearby can outweigh that state.", "The rest of the states lies in shells that aren't named, such as most elements' outer s, or in no orbital, as between the atoms.", "The remaining notes are on the crystal's structure and ground state.", "In a crystal of molecules, the gap in r²SCAN+rVV10 was typically 35 to 45% narrower than by G₀W₀ in our tests."], "caution": "Some of these results are doubtful; see the notes after them.", "values": {"filled_shells": {"C 2p": {"electrons_per_atom": 2.8, "centre_eV": -5.19, "lower_mark_eV": -9.9, "upper_mark_eV": -1.3}, "H 1s": {"electrons_per_atom": 0.7, "centre_eV": -6.11, "lower_mark_eV": -10.4, "upper_mark_eV": -3.3}, "N 2p": {"electrons_per_atom": 3.4, "centre_eV": -4.76, "lower_mark_eV": -9.2, "upper_mark_eV": -1.5}, "Cl 3p": {"electrons_per_atom": 5.1, "centre_eV": -3.65, "lower_mark_eV": -7.0, "upper_mark_eV": -2.0}}, "shares_within_0.3_eV_of_the_valence_band_top_percent": {"C 2p": 81, "N 2p": 15, "Cl 3p": 2, "H 1s": 1, "the rest": 1}, "shares_within_0.3_eV_of_the_conduction_band_bottom_percent": {"C 2p": 70, "N 2p": 24, "H 1s": 2, "Cl 3p": 1, "the rest": 4}, "shares_of_the_highest_filled_state_percent": {"C 2p": 76, "N 2p": 18, "Cl 3p": 4, "H 1s": 2, "the rest": 1}, "shares_of_the_lowest_empty_state_percent": {"C 2p": 69, "N 2p": 24, "H 1s": 1, "Cl 3p": 1, "the rest": 5}}, "structure": {"cell": {"a": 3.886, "b": 11.511, "c": 15.571, "alpha": 91, "beta": 95.22, "gamma": 96.51}, "sites": [["C", "2i", 0.0179, 0.3697, 0.3666], ["C", "2i", 0.0178, 0.6088, 0.7887], ["C", "2i", 0.0478, 0.8414, 0.2112], ["C", "2i", 0.0654, 0.8328, 0.5768], ["C", "2i", 0.0752, 0.7033, 0.5578], ["C", "2i", 0.0748, 0.8472, 0.0332], ["C", "2i", 0.0941, 0.6751, 0.7171], ["C", "2i", 0.1075, 0.2466, 0.9296], ["C", "2i", 0.1244, 0.2497, 0.841], ["C", "2i", 0.1671, 0.5014, 0.2225], ["C", "2i", 0.2, 0.481, 0.3766], ["C", "2i", 0.2357, 0.937, 0.1757], ["C", "2i", 0.243, 0.9383, 0.0861], ["C", "2i", 0.2747, 0.5471, 0.3052], ["C", "2i", 0.2768, 0.792, 0.7271], ["C", "2i", 0.4284, 0.0325, 0.2287], ["C", "2i", 0.4381, 0.9728, 0.6846], ["C", "2i", 0.4376, 0.0683, 0.6305], ["C", "2i", 0.4675, 0.8532, 0.797], ["H", "2i", 0.0304, 0.8377, 0.2801], ["H", "2i", 0.0871, 0.8485, 0.964], ["H", "2i", 0.0994, 0.6444, 0.8532], ["H", "2i", 0.0982, 0.3227, 0.5001], ["H", "2i", 0.1795, 0.8852, 0.5267], ["H", "2i", 0.2014, 0.1473, 0.4201], ["H", "2i", 0.2275, 0.5511, 0.1661], ["H", "2i", 0.2699, 0.323, 0.813], ["H", "2i", 0.3386, 0.6904, 0.5427], ["H", "2i", 0.2852, 0.5162, 0.4411], ["H", "2i", 0.3892, 1.011, 0.0577], ["H", "2i", 0.418, 0.6336, 0.3148], ["H", "2i", 0.4639, 0.1837, 0.1414], ["N", "2i", 0.2645, 0.8648, 0.6593], ["N", "2i", 0.4356, 0.1499, 0.5875], ["Cl", "2i", 0.319, 0.3619, 0.9945]], "relaxed_in": "r²SCAN+rVV10", "starting_structure": "a measured one from the Crystallography Open Database"}, "ground_state": {"method": "r²SCAN+rVV10", "program": "our DFT code", "energy_above_hull_meV_per_atom": 235, "magnetic_order": "none"}, "notes_on_the_results": {"notes": ["What a shell has below the lowest energy that is counted, as in the 2s bands of N, O and F, is left out, so its count can be short. That limit may run through a band here, so the marks and centres of H 1s may depend on it.", "The remaining notes are on the crystal's structure and ground state.", "Its volume ends 7% smaller than in the measured structure from which it began. The calculation leaves out thermal and zero-point expansion."]}, "run_times": {"this_property": ["Our DFT code, r²SCAN+rVV10 single point with density of states (70 atoms, 63 k-points, 300-point k-mesh for the density of states): 4.9 min on 16 vCPUs (Intel Xeon)."]}}